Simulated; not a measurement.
{"formula": "CuMg2InS4", "space_group": "I-42m", "property": "point defect", "of": {"defect": "Zn on In's site"}, "method": {"name": "r²SCAN supercell at one k-point, searched from several starting structures in PBEsol, corrected for its size, and set against HSE06's band edges", "program": "VASP 6.6.1, with our DFT code for the band edges and the permittivity, and pydefect 0.10.1 for the correction", "known_error": "Twenty-four acceptors' levels were 0.26 eV from measured ones on average, and mostly too deep, and localised holes were up to 0.8 eV too deep; formation energies were 0.5 eV off for Schottky and Frenkel pairs, nearly all in halides, and a like calculation of neutral oxygen vacancies was 0.8 eV off."}, "notes": ["Charges from +1 to −1 were calculated, in a supercell of 48 atoms whose images lie 10.5 Å apart. There, at one mean-value k-point, away from Γ, VASP relaxed nine defect structures with PBEsol, and then, with r²SCAN, the best at each charge that the defect held. A relaxation stops, often at its first step in the second functional, once it is predicted to gain under 4 meV more in the first or 8 meV in the second, and that gain is counted. One that runs out of steps may have up to 50 meV left. The size correction (after Kumagai and Oba) uses a static permittivity of 7.9 to 8.0 by axis.", "The remaining notes are on the crystal's structure and ground state.", "r²SCAN puts Cu's and Ag's filled d levels too high, so such a compound's gap is typically 0.6 to 1.1 eV too narrow, and can close."], "caution": "Some of these results are doubtful; see the notes after them.", "structure": {"cell": {"a": 5.609, "c": 11.159}, "sites": [["Cu", "2a", 0, 0, 0], ["Mg", "4d", 0, 0.5, 0.25], ["In", "2b", 0, 0, 0.5], ["S", "8i", 0.2385, 0.2385, 0.1223]], "relaxed_in": "r²SCAN", "starting_structure": "a calculated one, made by putting other elements into a structure from the Materials Project or the Crystallography Open Database and relaxing it with the learned potential PET-OMat"}, "values": {"host_band_gap_eV": 2.4, "stable_charges": [0, -1], "further_charges_may_be_stable": true, "transition_levels": [{"charges": "0/-1", "above_valence_band_eV": 0.66, "below_conduction_band_eV": 1.74, "kind": "hole localised at the defect"}], "formation_energy_with_fermi_level_at_valence_band_top_eV": {"0": 1.0, "-1": 1.66}, "formation_energy_with_fermi_level_in_mid_gap_eV": 0.46, "growth_for_these_energies": {"favours_the_defect": "most", "chemical_potentials_from_elements_at_0_K_eV": {"Zn": -1.32, "In": -1.27}, "in_equilibrium_with": ["the phases into which the crystal would decompose, in its place", "solid CuInS₂ from the Materials Project", "solid ZnS from the Materials Project", "solid Cu₂InS₃ from Alexandria"]}, "unpaired_electrons": {"0": 1, "-1": 0}, "capture_of_a_carrier": {"charge_before": 0, "captures": "electron", "zero_phonon_line_eV": 1.74, "relaxation_energy_eV": 0.15, "mean_phonon_energy_meV": null, "huang_rhys_factor": null, "classical_barrier_to_nonradiative_capture_eV": null, "emission_peak_if_radiative_eV": 1.6, "emission_width_at_300_K_eV": 0.21}}, "ground_state": {"method": "r²SCAN", "program": "our DFT code", "energy_above_hull_meV_per_atom": 28, "magnetic_order": "none"}, "notes_on_the_results": {"notes": ["Aligned by the mean electrostatic potential, HSE06's valence-band top lies 0.77 eV below r²SCAN's, and its conduction-band bottom 0.09 eV above r²SCAN's, whose gap is 1.54 eV with the supercell's settings. Unless it is said below, a deep level stays put while those edges move, so its depth changes by that edge's shift.", "At the level (0/−1) the hole is localised on and around one Cu (one with 4 S neighbours). Its energy is taken from the orbital that it empties, in the distorted cell with that orbital filled, since r²SCAN would spread it out, and moves with the valence-band top from r²SCAN to HSE06. It isn't known whether the defect can turn positive, since no starting structure put a second hole into the first one's distortion.", "At a charge of −1, it has 4 S at 2.37 Å, where In had 4 S at 2.48 Å. At a charge of 0 the defect has the localised hole. 36% of its orbital is on one Cu, with 35% on another Cu, 6.8 Å away. The first Cu's 4 bonds to S, of 2.33 to 2.37 Å, change by between −0.02 and +0.03 Å. Farther out, one Zn at 3.92 Å moves most, by 0.07 Å.", "These energies put the crystal 28 meV per atom above its competing phases of other formulas, which is within the functional's error, so it is taken as level with them, which narrows the chemical potentials' range or fixes them.", "At a charge of 0 the defect can capture an electron from the conduction-band bottom, which frees 1.74 eV. The atoms then move, by 1.0 amu^½ Å in mass-weighted distance, and give 0.15 eV to phonons, so the emission peaks at 1.60 eV. Of that relaxation, 0.10 eV is the correction for the cell's size, mostly for the ions' polarisation beyond it. The motion and its forces are only those within the cell. They relax too little within the cell for the phonons' energy to be told from noise, but by a classical estimate the band is 0.21 eV wide at half its height at 300 K. As it came, that energy is 33 meV, for a Huang–Rhys factor of 4.4, which is only for information. The two states' parabolas cross 4.3 eV up, which is the classical barrier to capture without light. Any error in HSE06's gap passes into these energies. With so little relaxation the barrier can't be told from noise either. In our tests in GaN, this method's emission peaks were 0.15 to 0.9 eV too low.", "With the Fermi level less than 0.74 eV below the conduction-band bottom its energy is below zero, so it would form until it had pushed the Fermi level back.", "Only the nearest neighbours are listed, so longer bonds may be left out. HSE06 often makes so wide a gap too narrow, by a few tenths of an eV or, in the widest, by over 2 eV, so levels may lie further from one edge or both than is given, and one just inside the true gap may be missed. The edges' error also passes into the formation energies of charged states, and of those with a shallow or localised carrier."]}, "run_times": {"this_property": ["Our DFT code, r²SCAN single point (8 atoms, 75 k-points): 8 s on 4 vCPUs (AMD EPYC).", "Our DFT code, HSE06 single point (8 atoms, 75 k-points): 22 s on 16 vCPUs (AMD EPYC).", "Our DFT code, r²SCAN single point with band energies (8 atoms, 5×5×5 k-mesh, bands at 4 k-points): 8 s on 4 vCPUs (AMD EPYC).", "Our DFT code, r²SCAN DFPT Γ-point phonons, permittivity and Born charges with their ground state (8 atoms, 5×5×5 k-mesh, further k-points of its own for the field's response): 29 s on 16 vCPUs (AMD EPYC).", "pydefect, finite-size charge corrections, 12 runs: 2 to 4 s each on 4 vCPUs (Intel Xeon), summing to 30 s.", "Its runs, timed or not, include those on the perfect crystal, and any on an element, but not those behind its hull of competing phases."]}}